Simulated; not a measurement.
{"formula": "MgWO4", "space_group": "P2/c", "property": "phonon spectrum", "method": {"name": "harmonic phonons by finite displacements in r²SCAN", "program": "The DFT code for the forces and phonopy 4.13 for the interpolation, with our own scripts for the force constants and sums", "known_error": "In our tests of r²SCAN on insulators without moments, the highest optical frequency at Γ, without any longitudinal shift, was typically 1.3% from the measured one (91 crystals) and the entropy at 298 K 1.2% (62), with nine in ten within about 6 and 4%, but one soft polar mode was 30% too low."}, "notes": ["The force constants are from frozen waves at 8 distinct wavevectors, on a superlattice that is at least 10 Å across.", "The LO–TO splitting is from Born charges and ε∞ found by perturbation theory with r²SCAN.", "The optical frequencies at Γ are without the shift of the longitudinal modes.", "The sums over the modes are given whether or not the crystal survives to each temperature, and leave out anharmonicity and thermal expansion.", "An instability between the calculated wavevectors could be missed, as could a weak one to a uniform strain.", "The Debye temperature is that of a Debye spectrum with the same mean frequency, and can lie far from the usual one, which rests on the sound waves.", "Wavevectors q are in the reciprocal axes of the conventional cell.", "The values leave out spin–orbit coupling.", "The remaining notes are on the crystal's structure and ground state.", "A crystal with this formula and space group has been made, but this one began from another, predicted structure, and needn't have the same arrangement of atoms.", "In a wide-gap oxide of Ti, V, Nb, Ta, Mo or W, the gap in r²SCAN is typically 0 to 15% below the measured edge of absorption, by our tests."], "caution": "Some of these results are doubtful; see the notes after them.", "values": {"has_imaginary_modes": false, "highest_frequency_cm-1": 930, "optical_frequencies_at_gamma_cm-1": [95, 123, 126, 159, 196, 218, 221, 235, 301, 304, 311, 325, 329, 330, 340, 359, 380, 380, 387, 400, 411, 469, 523, 554, 555, 622, 657, 710, 724, 771, 813, 886, 919], "highest_longitudinal_frequency_at_gamma_cm-1": 929, "frequencies_at_zone_boundary_cm-1": {"q = (0, 0, 1/2)": [60, 60, 112, 112, 127, 127, 179, 179, 227, 227, 254, 254, 267, 267, 326, 326, 358, 358, 372, 372, 392, 392, 426, 426, 533, 533, 577, 577, 664, 664, 720, 720, 807, 807, 905, 905], "q = (0, 1/2, 0)": [66, 71, 102, 128, 150, 157, 181, 189, 197, 249, 271, 275, 297, 306, 323, 324, 331, 337, 352, 359, 359, 386, 417, 433, 477, 509, 554, 564, 622, 703, 736, 766, 797, 812, 920, 930], "q = (1/2, 0, 0)": [72, 84, 98, 146, 149, 153, 164, 175, 229, 231, 247, 289, 310, 311, 320, 328, 332, 334, 351, 356, 365, 365, 426, 464, 475, 508, 549, 594, 622, 690, 707, 729, 776, 893, 898, 922], "q = (1/2, 0, 1/2)": [74, 74, 126, 126, 168, 168, 182, 182, 208, 208, 255, 255, 283, 283, 320, 320, 354, 354, 364, 364, 380, 380, 419, 419, 503, 503, 588, 588, 658, 658, 715, 715, 854, 854, 896, 896], "q = (1/2, 1/2, 0)": [75, 87, 97, 120, 166, 186, 204, 210, 211, 230, 233, 256, 297, 305, 327, 331, 337, 341, 350, 358, 363, 392, 393, 433, 484, 510, 547, 599, 623, 682, 721, 724, 784, 876, 899, 913], "q = (1/2, 1/2, 1/2)": [85, 85, 95, 95, 190, 190, 207, 207, 218, 218, 233, 233, 275, 275, 338, 338, 348, 348, 362, 362, 392, 392, 412, 412, 491, 491, 589, 589, 638, 638, 722, 722, 846, 846, 896, 896], "q = (0, 1/2, 1/2)": [87, 87, 121, 121, 146, 146, 186, 186, 220, 220, 241, 241, 302, 302, 318, 318, 334, 334, 373, 373, 377, 377, 416, 416, 523, 523, 581, 581, 667, 667, 740, 740, 790, 790, 916, 916]}, "dispersion_cm-1": {"(ζ, 0, 0)": {"ζ = 0": [0, 0, 0, 95, 123, 126, 159, 196, 218, 221, 235, 301, 304, 320, 325, 329, 330, 340, 380, 380, 387, 400, 411, 429, 482, 523, 554, 586, 622, 657, 710, 724, 813, 886, 901, 919], "ζ = 1/4*": [34, 48, 89, 113, 134, 136, 169, 196, 211, 231, 235, 307, 310, 314, 319, 325, 327, 330, 368, 369, 375, 383, 419, 452, 495, 499, 551, 589, 622, 671, 716, 721, 797, 893, 897, 921], "ζ = 1/2": [72, 84, 98, 146, 149, 153, 164, 175, 229, 231, 247, 289, 310, 311, 320, 328, 332, 334, 351, 356, 365, 365, 426, 464, 475, 508, 549, 594, 622, 690, 707, 729, 776, 893, 898, 922]}, "(0, ζ, 0)": {"ζ = 0": [0, 0, 0, 95, 123, 126, 159, 196, 218, 221, 235, 301, 311, 325, 329, 330, 340, 340, 359, 380, 380, 400, 407, 426, 469, 528, 554, 555, 622, 710, 724, 771, 799, 813, 919, 929], "ζ = 1/4*": [39, 47, 85, 101, 131, 160, 171, 180, 206, 235, 251, 294, 299, 316, 329, 331, 335, 335, 359, 365, 376, 385, 418, 428, 473, 517, 550, 564, 622, 707, 730, 769, 798, 813, 920, 930], "ζ = 1/2": [66, 71, 102, 128, 150, 157, 181, 189, 197, 249, 271, 275, 297, 306, 323, 324, 331, 337, 352, 359, 359, 386, 417, 433, 477, 509, 554, 564, 622, 703, 736, 766, 797, 812, 920, 930]}, "(0, 0, ζ)": {"ζ = 0": [0, 0, 0, 95, 124, 126, 159, 196, 218, 225, 235, 301, 304, 316, 325, 329, 330, 340, 370, 380, 387, 400, 411, 424, 523, 533, 554, 622, 657, 678, 710, 724, 807, 813, 886, 919], "ζ = 1/4*": [35, 43, 78, 103, 127, 130, 161, 200, 208, 217, 238, 274, 282, 309, 332, 335, 346, 349, 364, 368, 386, 399, 414, 432, 526, 534, 551, 605, 665, 675, 714, 724, 805, 812, 894, 915], "ζ = 1/2": [60, 60, 112, 112, 127, 127, 179, 179, 227, 227, 254, 254, 267, 267, 326, 326, 358, 358, 372, 372, 392, 392, 426, 426, 533, 533, 577, 577, 664, 664, 720, 720, 807, 807, 905, 905]}}, "density_of_states": {"bin_width_cm-1": 50, "percent_of_modes": [1, 6, 6, 9, 9, 6, 13, 12, 5, 2, 4, 4, 3, 2, 6, 2, 2, 3, 4]}, "mean_frequency_cm-1": 407, "mean_frequency_by_element_cm-1": {"Mg": 321, "W": 199, "O": 480}, "debye_temperature_of_the_mean_frequency_K": 780, "widest_gap_cm-1": 0, "zero_point_energy_meV_per_atom": 75.6, "vibrational_free_energy_meV_per_atom": {"50 K": 75, "100 K": 74, "200 K": 66, "298 K": 51, "600 K": -28, "1000 K": -187}, "vibrational_entropy_J_per_K_mol_atoms": {"50 K": 1.2, "100 K": 4.1, "200 K": 11.2, "298 K": 17.6, "600 K": 32.0, "1000 K": 43.9}, "isochoric_heat_capacity_J_per_K_mol_atoms": {"50 K": 2.4, "100 K": 6.8, "200 K": 13.9, "298 K": 17.9, "600 K": 22.6, "1000 K": 24.0}, "isochoric_specific_heat_at_298_K_J_per_g_K": 0.395, "mean_on_site_force_constant_N_per_m": {"Mg": 160, "W": 759, "O": 272}, "rms_displacement_along_one_axis_at_298_K_Å": null, "rms_displacement_along_one_axis_at_0_K_Å": {"Mg": 0.05, "W": 0.028, "O": 0.056}, "rms_displacement_by_axis_at_298_K_Å": null}, "measured": ["Measured: heat capacity 109.08 J/(mol K) (298.15 K, low-temperature calorimetry).", "Measured: heat capacity 26.14 cal/(mol K) (298 K).", "Measured: highest zone-centre phonon 916.8 cm⁻¹ (wolframite, highest Raman-active mode (Ag); infrared modes not listed, Raman spectroscopy).", "Measured: highest zone-centre phonon 916.8 cm⁻¹ (wolframite, 298 K, highest Raman-active mode, Ag; infrared modes not listed, Raman spectroscopy).", "Measured: standard entropy 101.2 J/(mol K) (monoclinic, 298 K).", "Measured: standard entropy 101 J/(mol K) (monoclinic, 298 K).", "Measured: standard entropy 101.17 J/(mol K), or 16.862 J/(K·mol of atoms) (monoclinic, 298.15 K)."], "structure": {"cell": {"a": 5.428, "b": 5.452, "c": 5.526, "beta": 116.69}, "sites": [["Mg", "2e", 0, 0.1315, 0.25], ["W", "2f", 0.5, 0.6497, 0.25], ["O", "4g", 0.222, 0.1359, 0.6739], ["O", "4g", 0.3104, 0.3854, 0.349]], "relaxed_in": "r²SCAN", "starting_structure": "a calculated one from the Alexandria database"}, "ground_state": {"method": "r²SCAN", "program": "dft", "energy_above_hull_meV_per_atom": 51, "magnetic_order": "none"}, "notes_on_the_results": {"notes": ["The zone's boundary is listed only where a wave doubles the cell. The softest mode there has 67% of its kinetic energy on W and 23% on O. O moves furthest.", "The spectrum has no gap wider than 6 cm⁻¹.", "In the interpolation, a few waves near zero frequency give 14% of the atoms' mass-weighted mean square displacement when warm. So the displacements at 298 K are unsettled and may be far off, and those at 0 K and the sums at 50 to 200 K are less sure than the rest.", "The dispersion's lines are in the reciprocal axes of the conventional cell, and run from Γ up to the wave that doubles the primitive cell. A point with * is interpolated, which is least sure for the lowest branches, and can make a real mode imaginary. At ζ = 0 the longitudinal modes have their shift for that direction. Here the interpolation may well make the lowest modes too soft.", "The remaining notes are on the crystal's structure and ground state.", "The crystal lies 51 meV per atom above another structure of this formula, a measured one (COD 9013903) in space group P2/c too but 10% smaller in volume."]}, "run_times": {"this_property": ["r²SCAN single point, 21 runs (12 atoms, 128 k-points): 13 to 22 s each on 4 vCPUs (AMD EPYC), summing to 6.7 min.", "r²SCAN single point, 64 runs (24 atoms, 64 k-points): 10 to 21 s each on 16 vCPUs (AMD EPYC), summing to 15 min.", "r²SCAN DFPT permittivity and Born charges with their ground state (12 atoms, 72 k-points, further k-points of its own for the field's response): 8 s on 16 vCPUs (AMD EPYC).", "phonopy, phonon spectrum and thermal properties from given force constants (12 atoms): 14 s on 4 vCPUs (Intel Xeon).", "phonopy, phonon density of states from given force constants (12 atoms): 5 s on 4 vCPUs (Intel Xeon).", "phonopy, phonon dispersion from given force constants (12 atoms): 1 s on 4 vCPUs (Intel Xeon).", "Together these used 4.5 vCPU-hours."]}}